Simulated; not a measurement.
{"formula": "Gd2AsIBr", "space_group": "P3m1", "property": "relaxed structure and formation energy", "method": {"name": "r²SCAN+rVV10", "program": "dft", "known_error": "On layered crystals in our tests, it missed measured formation enthalpies by 0.08 eV per atom and volumes by 1.9% on average. Its competing phases and elements may have used any of our builds. Put on one zero, their energies agreed within 0.13 meV per atom in nine of ten, but about one magnetic run in fifty ended in another state."}, "notes": ["The values with spin–orbit coupling rest on a further run, with no atom moved and the spins started along c. All the others leave it out.", "The hull is built from a list of measured and predicted phases of these elements, in the same method. Most of those were relaxed by a learned potential and then loosely by DFT, which in a few left the potential's cell as it was.", "The states at the Fermi level are averaged over about 0.1 eV.", "A label such as Gd1 counts that element's sites, in the structure's order.", "Our list of phases has no other structure of this formula, so none was compared.", "Without a U, r²SCAN+rVV10 can turn an insulating oxide or halide with moments into a metal."], "caution": "Some of these results are doubtful; see the notes after them.", "structure": {"cell": {"a": 4.143, "c": 10.247}, "sites": [["Gd", "1a", 0, 0, 0], ["Gd", "1b", "1/3", "2/3", 0.3082], ["As", "1c", "2/3", "1/3", 0.1538], ["I", "1a", 0, 0, 0.5073], ["Br", "1b", "1/3", "2/3", 0.8275]], "relaxed_in": "r²SCAN+rVV10", "before_relaxation": {"source": "a calculated one from the Open Quantum Materials Database", "space_group": "P3m1", "cell": {"a": 4.161, "c": 10.74}, "sites": [["Gd", "1a", 0, 0, 0], ["Gd", "1b", "1/3", "2/3", 0.2933], ["As", "1c", "2/3", "1/3", 0.1462], ["I", "1a", 0, 0, 0.4837], ["Br", "1b", "1/3", "2/3", 0.8341]]}}, "values": {"formation_energy_eV_per_atom": -1.81, "energy_above_hull_meV_per_atom": 2, "cohesive_energy_eV_per_atom": 4.72, "band_gap_eV": 0.0, "states_at_fermi_level_per_eV_per_atom": 0.35, "unenhanced_sommerfeld_coefficient_mJ_per_K2_per_mol_of_atoms": 0.82, "density_g_per_cm3": 6.5, "volume_Å3_per_atom": 30.47, "magnetic_order": "antiferromagnetic", "kind_of_order_is_decided_in_this_method": false, "net_moment_μB_per_formula_unit": 0.0, "formation_energy_with_spin_orbit_eV_per_atom": -1.804, "band_gap_with_spin_orbit_eV": 0.0, "states_at_fermi_level_with_spin_orbit_per_eV_per_atom": 0.35, "dimensions_of_bonding": 2, "is_polar": true, "nearest_neighbours_Å": {"Gd–As": 2.86, "Gd–Br": 2.97, "Gd–I": 3.14}, "neighbours": {"Gd1": "3 As at 2.86 Å and 3 Br at 2.97 Å [GdAs₃Br₃ octahedron]", "Gd2": "3 As at 2.87 Å and 3 I at 3.14 Å [GdAs₃I₃ octahedron, angles 82 to 93°]", "As": "6 Gd (3 at 2.86 and 3 at 2.87 Å)", "I": "3 Gd at 3.14 Å", "Br": "3 Gd at 2.97 Å"}, "shortest_distances_of_other_pairs_Å": {"Gd–Gd": 3.96}, "lowest_mixture_of_other_formulas": [{"formula": "Gd2AsBr2", "space_group": "P-3m1", "share_of_atoms": 0.5, "formation_energy_eV_per_atom": -1.933, "structure_is_from": "Alexandria"}, {"formula": "Gd2AsI2", "space_group": "P-3m1", "share_of_atoms": 0.5, "formation_energy_eV_per_atom": -1.69, "structure_is_by_analogy": true}], "energy_above_that_mixture_meV_per_atom": 2}, "notes_on_the_results": {"notes": ["DFT reaches this structure both by itself and after a learned potential has taken the relaxation's first steps. No distortion of lower symmetry was looked for, except any that an order of spins or orbitals brings, so the crystal may be unstable against one.", "Through its 3 As and 3 Br, Gd1 shares edges with 9 Gd, and corners with 3 Gd (Gd–As–Gd 180°). Through its 3 As and 3 I, Gd2 shares edges with 9 Gd, and corners with 3 Gd (Gd–As–Gd 180°).", "The strongest bonds, judged by their lengths, form layers, and the shortest contact between those is I–Br at 4.06 Å.", "The formation energy is relative to ferromagnetic hcp Gd, grey As, solid I₂ and solid Br₂.", "The magnetic order is undecided, since the lowest states are too close to rank with confidence.", "r²SCAN+rVV10 can choose the wrong magnetic order in a metal."]}, "run_times": {"relaxation_and_ground_state": ["The learned potential PET-OMat, first guess at the structure, which DFT may not use (5 atoms): 16 s on 4 vCPUs (Intel Xeon).", "r²SCAN+rVV10 single point, 5 runs (5 atoms, spin-polarised): from 10 s (72 k-points) to 17 s (288 k-points, light settings) on 4 vCPUs (Intel Xeon), summing to 67 s.", "r²SCAN+rVV10 single point, 9 runs (spin-polarised, light settings): from 9 s (10 atoms, 144 k-points) to 48 s (20 atoms, 72 k-points) on 16 vCPUs (Intel Xeon), summing to 3.1 min.", "r²SCAN+rVV10 relaxation, 6 runs (spin-polarised): from 12 s (5 atoms, 243 k-points, 2 steps) to 32 s (5 atoms, 576 k-points, 5 steps) on 16 vCPUs, summing to 2.1 min.", "r²SCAN+rVV10 single point with band energies (10 atoms, 288 k-points, bands at 214 k-points, spin-polarised): 1.8 min on 16 vCPUs (Intel Xeon).", "r²SCAN+rVV10 single point with density of states (10 atoms, 80 k-points, 640-point k-mesh for the density of states, spin-polarised): 43 s on 16 vCPUs (Intel Xeon).", "r²SCAN+rVV10+SOC single point with density of states (10 atoms, 80 k-points, 640-point k-mesh for the density of states): 2.6 min on 16 vCPUs (Intel Xeon).", "Together these used 2.9 vCPU-hours."]}}